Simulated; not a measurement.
{"formula": "MgAl2Cl8", "space_group": "C2/c", "property": "Bader charges", "method": {"name": "r²SCAN+rVV10, with Bader's analysis of the density", "program": "our DFT code", "known_error": "In our tests on over 100 crystals, our DFT code's and VASP's mean charges of an element differed by 0.01 e in the median, and by about 0.3 e at most, in perchlorates, where our DFT code's match a calculation with all the electrons."}, "notes": ["A Bader charge is not an oxidation state: in a salt it's usually smaller, and in an alloy it also counts how the atoms share the space.", "Our own script averages the atoms' charges, and gives any maximum of the density on a bond between two like atoms of a non-metal or metalloid to those atoms.", "The remaining notes are on the crystal's structure and ground state.", "The gap of a halide in r²SCAN+rVV10 is typically 25 to 35% too narrow, by our tests."], "caution": "The crystal's structure or ground state is in some doubt; see the notes after the results.", "values": {"mean_charges_e": {"Mg": 1.74, "Al": 2.46, "Cl": -0.83}, "mean_basin_volumes_Å3": {"Mg": 5.5, "Al": 4.6, "Cl": 32.8}}, "structure": {"cell": {"a": 16.918, "b": 7.57, "c": 11.626, "beta": 131.61}, "sites": [["Mg", "4e", 0, 0.012, 0.25], ["Al", "8f", 0.0896, 0.2556, 0.0349], ["Cl", "8f", 0.07, 0.2275, 0.6858], ["Cl", "8f", 0.0897, 0.2496, 0.2219], ["Cl", "8f", 0.1598, 0.0185, 0.0291], ["Cl", "8f", 0.1631, 0.4882, 0.0504]], "relaxed_in": "r²SCAN+rVV10", "starting_structure": "a calculated one from the Materials Project"}, "ground_state": {"method": "r²SCAN+rVV10", "program": "our DFT code", "energy_above_hull_meV_per_atom": 20, "magnetic_order": "none"}, "notes_on_the_results": {"notes": ["The remaining notes are on the crystal's structure and ground state.", "Learned potentials relaxed some other structures of this formula and put them higher, and DFT didn't calculate them, so one may still be lower."]}, "run_times": {"this_property": ["Our DFT code, r²SCAN+rVV10 single point with Bader charges (22 atoms, 75 k-points): 17 s on 16 vCPUs (AMD EPYC)."]}}